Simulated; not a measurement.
{"step": "TiBr* → Ti* + Br*", "face": "TiN(100)", "about": "Part of a network of reactions for the thermal atomic layer deposition of TiN on itself. The slab was cut from the crystal at rev-vdW-DF2's lattice (a = 4.230 Å), and is 6.4 Å thick, with its lowest 50% of atoms held and N and Ti outermost. In rev-vdW-DF2 it had the lowest surface energy of 6 endings with the film's own formula, of 6 low-index faces that aren't polar, each in its smallest cell. In rev-vdW-DF2's tests of this slab with Cl, CO and an adatom, a finer k-mesh than the energies' moved an energy of adsorption by up to 0.03 eV (1.4%), a wider cell (where the site was the same) by 0.010 eV (0.5%), and more held layers by 0.12 eV (6.2%), where the percentages are of those energies' mean size. Its low work function can bring the program's warning of density in the vacuum, but 7.5 Å more vacuum moved the energies of NH₃, NH₂ and Br by under 0.001 eV (0.1% of their binding). Vibrations are taken on a rigid slab, so by the reduced mass the stretch of a bond to one of its N, other than H's, can be a quarter or more too low.", "method": "Plane-wave PAW DFT in our DFT code. rev-vdW-DF2 made the structures and vibrations, from starts that learned potentials proposed, and r²SCAN+rVV10, optB88-vdW and RPBE are single points on those structures. optB88-vdW is close kin to rev-vdW-DF2, so their agreement shows little, and RPBE has no dispersion, so it binds large fragments too weakly. A star marks what is adsorbed. Each fragment is alone in its cell on a clean face, where a film that grows is crowded and rough. Energies are electronic, with no zero-point energy unless they say so. The slab is Ti48N48, with its lowest 48 atoms held, in a cell of 1.07 nm² by 22.5 Å, with a dipole correction. Its k-mesh is 2×2 shifted for structures and 3×3 for energies, which are extrapolated from a Gaussian smearing of 0.2 eV. Each energy had a search for lower electronic states. rev-vdW-DF2's also tested for a magnet, and the other methods have spin only where it found one. Wavenumbers are with the slab held still, so by the reduced mass the stretch of a bond to one of its atoms is too low, by up to about half where that atom is much the lighter. Reactants and products are each at their lowest found, and apart, from runs that aren't among those timed here. Atoms count as bonded within 1.22 times the sum of their covalent radii plus 0.1 Å, and hollows of different stacking aren't told apart.", "search": "The learned potential PET-MAD began 18 scans and 40 guesses with the bonds half made, and refined the lowest, which it also tried at 24 other places. Another learned potential climbed from 32 copies of the lowest tops. DFT tried 2 of the lowest paths, and a lower one may exist. Moves between sites and conformers are taken to be faster than the step. One calculator jumped between all these structures, which is the likely cause of any warning on its trajectory's energy.", "known_errors": ["Against 15 barriers of small molecules on Ru, Rh, Ir and NiAl, derived from measurements (three are those of functionals that match molecular beams, one of them RPBE), the mean absolute error was 0.41 eV (46% of the mean size) in rev-vdW-DF2, 0.50 (55%) in r²SCAN+rVV10, 0.35 (39%) in optB88-vdW and 0.16 (18%) in RPBE. On average rev-vdW-DF2 put the 7 from the gas 0.56 eV (77%) too low, the 5 splittings on the surface 0.29 eV (31%) too low and the 3 recombinations 0.28 eV (22%) too high. In rev-vdW-DF2, 29 differences between them of over 0.2 eV (0.87 on average) were 58% off, and 86% had the right sign. So rev-vdW-DF2 missed our pass mark (0.2 eV and 25%, with differences under 50% off and 85% right in sign). RPBE met it. Trends between faces are barely tested. No measured case had a halogen, a precursor or a large ligand, or was on Mo or a silicide.", "In all 26 whole reactions that were checked against tabulated enthalpies (of metal halides, carbonyls and RuO₄), all four methods put the way from the gaseous precursor to the film too far uphill, by a mean 1.6 to 1.9 eV a molecule (47% to 57% of the mean size). Their spread doesn't show this error, and how it's shared among the steps is unknown.", "A random 162 steps were searched again on PET-MAD alone, about three times as hard and from another seed. In rev-vdW-DF2 its top was over 0.1 eV lower (about 14% of a typical barrier) in 24, and that much higher in 11. Only 10 of the lower ones were converged saddles that lead to the products, and those were at most 0.5 eV lower.", "As a test of the program alone, VASP made r²SCAN+rVV10 single points on the same structures for 1099 steps of smaller fragments without spin. Its barriers differed from our DFT code's by a mean 0.004 eV (0.6% of their mean size), and by at most 0.03."], "outcome": "The top is a saddle that was converged on DFT's forces, with a negative curvature along its mode. DFT relaxations from its two sides gave the structures before and after it. Those could stop at 0.05 eV/Å, so either may be a shelf and no true minimum.", "top_above_the_reactants_eV": {"rev-vdW-DF2": 0.97, "r²SCAN+rVV10": 1.03, "optB88-vdW": 0.95, "RPBE": 0.98, "range": "0.08 eV, 8% of their mean size (0.08 eV without RPBE)"}, "reaction_energy_eV": {"rev-vdW-DF2": 0.97, "r²SCAN+rVV10": 1.23, "optB88-vdW": 0.97, "RPBE": 1.06, "range": "0.26 eV, 25% of their mean size (0.26 eV without RPBE)", "signs": "agree"}, "rates": {"about": "By transition-state theory, at kT/h over the highest in free energy of the top and the two sides, with no tunnelling, diffusion or count of equivalent paths. Where two fragments meet, a constant is per site, and is to be multiplied by both coverages. The adsorbate's atoms vibrate harmonically on a rigid slab, with imaginary modes and those under 50 cm⁻¹ raised to that, which understates the entropy of what is loosely bound.", "°C": [200, 300, 400], "forward": {"rev-vdW-DF2_zero_point_change_to_the_top_eV": -0.01, "rev-vdW-DF2_prefactor_over_the_top_at_300_°C_per_s": "2.4e+12", "log10_rate_constant_per_s": {"rev-vdW-DF2": [2.1, 3.9, 5.2], "r²SCAN+rVV10": [-0.5, 1.9, 3.6], "optB88-vdW": [2.3, 4.2, 5.4], "RPBE": [1.3, 3.4, 4.8], "range": [2.8, 2.3, 1.8], "range_without_RPBE": [2.8, 2.3, 1.8]}}, "backward": {"rev-vdW-DF2_zero_point_change_to_the_top_eV": -0.02, "rev-vdW-DF2_prefactor_over_the_top_at_300_°C_per_s": "5.3e+12", "log10_rate_constant_per_s": {"rev-vdW-DF2": [12.8, 12.8, 12.8], "r²SCAN+rVV10": [13.0, 13.1, 13.1], "optB88-vdW": [13.0, 13.1, 13.0], "RPBE": [13.0, 13.1, 13.1], "range": [0.2, 0.3, 0.3], "range_without_RPBE": [0.2, 0.3, 0.3]}}}, "in_rev-vdW-DF2": {"apart": {"TiBr*": "Ti to 1 N and 4 Ti; Br to 1 Ti", "Ti*": "Ti to 2 N and 2 Ti", "Br*": "Br to 1 Ti"}, "along_the_path": {"before": {"eV_against_the_top_on_the_structures_mesh": -0.98, "parting_Ti1–Br2_Å": 2.48, "bonded": "Ti to 1 N and 4 Ti; Br to 1 Ti"}, "top": {"eV_against_the_top_on_the_structures_mesh": 0.0, "parting_Ti1–Br2_Å": 3.87, "bonded": "Ti to 1 N and 4 Ti; Br to 1 Ti"}, "after": {"eV_against_the_top_on_the_structures_mesh": -0.02, "parting_Ti1–Br2_Å": 4.62, "bonded": "Ti to 1 N and 4 Ti; Br to 1 Ti"}}, "at_the_top": {"bonds_to_the_slab_Å": {"Ti1–N(s)": [1.87], "Ti1–Ti(s)": [2.81, 2.87, 3.02, 3.07], "Br2–Ti(s)": [2.68]}, "bader_charge_e": -0.1, "bader_charges_e": {"Ti1": 0.59, "Br2": -0.7}, "work_function_eV": {"clean": 3.17, "with_it": 3.8}, "d_band_centre_of_the_bonded_atoms_when_clean_eV": 0.79, "moment_of_the_cell_μB": 1.56, "largest_move_of_a_slab_atom_Å": 0.15, "wavenumbers_cm-1": "32i 51 76 103 126 313", "structure_Å": "Ti1 0.00 0.00 1.85; Br2 -0.87 -3.70 2.57; Ti(s) -2.08 -0.21 -0.11; Ti(s) -0.35 2.36 -0.09; Ti(s) 2.22 0.65 -0.09; Ti(s) 0.50 -1.96 -0.10; N(s) 0.07 0.21 0.00; Ti(s) -1.18 -4.34 -0.01"}}, "notes": ["In r²SCAN+rVV10, RPBE the top lies below the reactants or the products, so the barrier is only the rise to the higher of those."], "run_times": ["a search for a fragment's poses with the learned potential PET-MAD (98 atoms): 154 s on 16 vCPUs (AMD EPYC).", "a search for a step's saddles with the learned potential PET-MAD (98 atoms): 331 s on 16 vCPUs (AMD EPYC).", "rev-vdW-DF2 search for a saddle and its ends in our DFT code, with the learned potential PET-MAD choosing the steps (98 atoms): 1,596 s on 16 vCPUs (Intel Xeon).", "rev-vdW-DF2 relaxation of a slab in our DFT code (96 atoms): 72 s on 16 vCPUs (Intel Xeon).", "rev-vdW-DF2 single point on a slab in our DFT code, with a search for lower electronic states, 3 runs (96 to 98 atoms): 50 to 487 s each on 16 vCPUs (AMD EPYC, Intel Xeon).", "r²SCAN+rVV10 single point on a slab in our DFT code, with a search for lower electronic states, 2 runs (96 to 98 atoms): 131 to 1,032 s each on 16 vCPUs (AMD EPYC, Intel Xeon).", "optB88-vdW single point on a slab in our DFT code, with a search for lower electronic states, 2 runs (96 to 98 atoms): 105 to 494 s each on 16 vCPUs (Intel Xeon).", "RPBE single point on a slab in our DFT code, with a search for lower electronic states, 2 runs (96 to 98 atoms): 47 to 195 s each on 16 vCPUs (AMD EPYC, Intel Xeon).", "searches for saddles and their ends with a learned potential, and not DFT (98 atoms): 11 s on one shared H100.", "rev-vdW-DF2 force constants of an adsorbate by finite differences in our DFT code (98 atoms): 270 s on 16 vCPUs (AMD EPYC)."]}